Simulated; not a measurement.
{"formula": "YSiO2N", "space_group": "C2/c", "property": "point defect", "of": {"defect": "C on O's site", "site": ["O", "8f", 0.1641, 0.4841, 0.7028]}, "method": {"name": "DD-RSH-CAM supercell at one k-point, with the atoms held where r²SCAN left them after a search in PBEsol, and corrected for its size", "program": "VASP 6.6.1, with our DFT code for the band gap and the permittivities, and pydefect 0.10.1 for the correction", "known_error": "Four deep acceptors' levels were 0.4 to 1.2 eV deeper than measured."}, "notes": ["In our tests on nine oxides of Zn, Cd or main-group metals, DD-RSH-CAM's gap was always wider than the measured one, by 0.7 eV on average. So this gap may be too wide, and levels may lie nearer one edge or both than is given.", "The remaining notes are on the crystal's structure and ground state.", "The gap in r²SCAN is typically 20 to 30% too narrow, by our tests."], "caution": "Some of these results are doubtful; see the notes after them.", "structure": {"cell": {"a": 7.03, "b": 12.197, "c": 18.19, "beta": 90.86}, "sites": [["Y", "4a", 0, 0, 0], ["Y", "4e", 0, 0.0084, 0.25], ["Y", "4e", 0, 0.3186, 0.25], ["Y", "4e", 0, 0.6551, 0.25], ["Y", "8f", 0.0196, 0.3344, 0.5006], ["Si", "8f", 0.0798, 0.1722, 0.6288], ["Si", "8f", 0.205, 0.2106, 0.1211], ["Si", "8f", 0.2161, 0.4562, 0.125], ["O", "8f", 0.1383, 0.1535, 0.1982], ["O", "8f", 0.1435, 0.1555, 0.042], ["O", "8f", 0.1641, 0.4841, 0.7028], ["O", "8f", 0.1663, 0.483, 0.5465], ["O", "8f", 0.1942, 0.1769, 0.708], ["O", "8f", 0.1966, 0.175, 0.5516], ["N", "8f", 0.0421, 0.0524, 0.8732], ["N", "8f", 0.0538, 0.2888, 0.8746], ["N", "8f", 0.0966, 0.3355, 0.123]], "relaxed_in": "r²SCAN", "starting_structure": "a measured one from the Crystallography Open Database"}, "values": {"host_band_gap_eV": 7.11, "stable_charges": null, "transition_levels": [{"charges": "+4/+2", "above_valence_band_eV": 2.53, "below_conduction_band_eV": 4.58}, {"charges": "+2/+1", "above_valence_band_eV": 3.2, "below_conduction_band_eV": 3.9}, {"charges": "+1/-1", "above_valence_band_eV": null, "below_conduction_band_eV": null}, {"charges": "-1/-2", "above_valence_band_eV": 4.01, "below_conduction_band_eV": 3.1}]}, "ground_state": {"method": "r²SCAN", "program": "our DFT code", "energy_above_hull_meV_per_atom": 0, "magnetic_order": "none"}, "notes_on_the_results": {"notes": ["By its imaginary polar vibration the perfect crystal would distort at 0 K, and these numbers are for the undistorted form.", "Charges from +4 to −2 were calculated, in a supercell of 180 atoms whose images lie 12.2 Å apart. There, at one mean-value k-point, away from Γ, VASP relaxed 26 defect structures with PBEsol, and then, with r²SCAN, the best at each charge that the defect held. A relaxation stops, often at its first step in the second functional, once it is predicted to gain under 4 meV more in the first or 8 meV in the second, and that gain is counted. One that runs out of steps may have up to 50 meV left. The size correction (after Kumagai and Oba) uses a static permittivity taken as 11 to 32 by axis. In our DFT code's perturbation theory with r²SCAN a polar vibration is imaginary, at 31i cm⁻¹, so the crystal has no static permittivity of its own, and that vibration is taken as real and very soft. Of three sites it is on the one that is lowest at a charge of −2, by 0.03 and 0.22 eV in PBEsol. Its other charges were started only there, and on another site its levels may differ. Of the six sites that O has, only three were calculated.", "VASP then ran DD-RSH-CAM on seven of the defect's structures and on the perfect cell, with the atoms held. Those are the states that were stable in r²SCAN or might become so, and the hybrid hasn't tested any other charge. The valence-band top is the perfect cell's highest level, moved by r²SCAN's step from its k-point to the true top, and the gap of 7.1 eV is DD-RSH-CAM's by our DFT code. DD-RSH-CAM's share of exact exchange falls from 100% at short range to 28% at long range, which is the inverse of the crystal's electronic permittivity, and is half way between at 0.3 Å.", "The study in r²SCAN has these doubts. The closed shell at a charge of 0 came out unstable beside a stable open one, from whose structure it wasn't started. So a lower form or spin of it may have been missed, and its energy and levels aren't settled. That charge may be the lowest in mid-gap, so the energy there isn't settled. The hybrid ran only on its structures, so a level beside a charge of 0 isn't settled here either.", "As the Fermi level rises through the gap, the defect's charge seems to go from +4 to +2, then +1, then −1, then −2. (+4/+2) lies 2.53 eV above the valence-band top and 4.58 eV below the conduction-band bottom. It takes more than one electron at once (negative U), and there the charge +3 lies 0.22 eV higher. (+2/+1) lies 3.20 eV above the valence-band top and 3.90 eV below the conduction-band bottom. (+1/−1) isn't settled, and came out 3.92 eV above the valence-band top and 3.19 eV below the conduction-band bottom. It takes more than one electron at once (negative U), and there the charge 0 lies 0.40 eV higher. (−1/−2) lies 4.01 eV above the valence-band top and 3.10 eV below the conduction-band bottom.", "Counting from the valence-band top, the study from r²SCAN's energies, in HSE06's gap of 5.8 eV, has (+4/+3) at 1.40 eV; (+3/+2) at 1.58 eV; (+2/+1) at 2.29 eV; (+1/−1) at 2.96 eV; (−1/−2) at 3.01 eV. That puts (+4/+3) 4.37 eV, (+3/+2) 4.19 eV, (+2/+1) 3.48 eV, (+1/−1) 2.81 eV and (−1/−2) 2.76 eV below HSE06's conduction-band bottom. Not all of that study's levels are settled.", "At a charge of −2, it has 1 Si at 1.74 Å and 3 Y at 2.20 to 2.33 Å, where O had 1 Si at 1.64 Å and 2 Y at 2.23 to 2.50 Å. At a charge of −1, with one unpaired electron and 58% of the atoms' spin on one C, it has 1 Si at 1.79 Å and 3 Y at 2.28 to 2.46 Å, where O had 1 Si at 1.64 Å and 2 Y at 2.23 to 2.50 Å. At a charge of +1, with one unpaired electron and 77% of the atoms' spin on one C, it has 1 N at 1.49 Å and 1 Y at 2.32 Å, where O had 1 Si at 1.64 Å and 1 Y at 2.23 Å (of which 1 Si is now 1.85 Å away), and lies 1.5 Å off the site. At a charge of +2, with two unpaired electrons and 64% of the atoms' spin on one C, it has 1 N at 1.39 Å, where O had 1 Si at 1.64 Å and 1 Y at 2.23 Å (of which 1 Y is now 2.45 Å away and 1 Si is now 1.90 Å away), and lies 1.6 Å off the site. At a charge of +4, it has 1 O at 1.30 Å and 1 N at 1.41 Å, where O had 1 Si at 1.64 Å and 1 Y at 2.23 Å (of which 1 Y is now 2.58 Å away and 1 Si is now 1.96 Å away), and lies 1.3 Å off the site, and one O atom has moved 1.9 Å towards the defect's site.", "At a charge of +4, DD-RSH-CAM leaves a force of 2.0 eV/Å, net of any in the perfect cell, on an atom, so that state might gain up to some tenths of an eV by relaxing.", "No charge more positive than +4 was calculated, though it may reach one, so a level may be missing. Each charge's spin was chosen at a k-point that splits degenerate levels, and in PBEsol unless another came close there, so a higher one may be the true one. Only the nearest neighbours are listed, so longer bonds may be left out."]}, "run_times": {"this_property": ["Our DFT code, r²SCAN DFPT permittivity and Born charges with their ground state (60 atoms, 12 k-points, further k-points of its own for the field's response): 54 s on 16 vCPUs (Intel Xeon).", "Our DFT code, RPA@r²SCAN dielectric matrix at one q-point with its ground state (60 atoms, 3 k-points, 3,253 empty bands, 100 eV screening cutoff): 10 min on 16 vCPUs (Intel Xeon).", "Our DFT code, DD-RSH-CAM single point (60 atoms, 9 k-points): 9.6 min on 16 vCPUs (Intel Xeon).", "Our DFT code, DD-RSH-CAM's screened stand-in single point with band energies (60 atoms, 9 k-points, bands at 4 k-points): 17 min on 16 vCPUs (Intel Xeon).", "Our DFT code, r²SCAN single point (60 atoms, 12 k-points): 6 s on 16 vCPUs (AMD EPYC).", "Our DFT code, HSE06 single point with band energies (60 atoms, 9 k-points, bands at 4 k-points): 9.0 min on 16 vCPUs (AMD EPYC).", "Our DFT code, r²SCAN single point with band energies (60 atoms, 30 k-points, bands at 4 k-points): 13 s on 16 vCPUs (AMD EPYC).", "Our DFT code, r²SCAN DFPT Γ-point phonons, permittivity and Born charges with their ground state (60 atoms, 12 k-points, further k-points of its own for the field's response): 3.6 min on 16 vCPUs (AMD EPYC).", "pydefect, finite-size charge corrections, 35 runs: 2 to 4 s each on 4 vCPUs, summing to 1.7 min.", "Its runs, timed or not, include those on the perfect crystal, and the semilocal search for the defect's structures."]}}